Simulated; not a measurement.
{"formula": "Na2ZnO2", "space_group": "P2_1/c", "property": "large polarons", "method": {"name": "r²SCAN, by Fröhlich's model and Feynman's solution of it, from the band masses, the Born charges and the vibrations at Γ", "program": "dft", "known_error": "In our tests on six simple semiconductors and halides, the electrons' coupling lay within 20% of the value that follows from measurements in five (listed by Devreese, arXiv:cond-mat/0004497) and was half of it in CuCl (whose measured phonon we took from memory), and holes, edges of d or f bands and compounds of Pb, Bi or Po weren't tested."}, "notes": ["Masses are in electron masses, at the polar phonons' energy from each band edge, and α is the Fröhlich coupling. The model leaves out short-range forces, which can trap a carrier whatever its α.", "The remaining notes are on the crystal's structure and ground state.", "The gap of an oxide of Zn, Cd, In or tetravalent Sn in r²SCAN is often half the real one."], "caution": "The crystal's structure or ground state is in some doubt; see the notes after the results.", "values": {"electron_frohlich_coupling": 1.77, "electron_polaron_binding_meV": 99, "electron_polaron_mass_m_e": 0.47, "hole_frohlich_coupling": 4.86, "hole_polaron_binding_meV": 285, "hole_polaron_mass_m_e": null, "mean_longitudinal_polar_phonon_meV": 54}, "structure": {"cell": {"a": 7.701, "b": 5.951, "c": 5.67, "beta": 95.09}, "sites": [["Na", "4e", 0.0271, 0.2422, 0.0082], ["Na", "4e", 0.3256, 0.6472, 0.9333], ["Zn", "4e", 0.3647, 0.108, 0.8566], ["O", "4e", 0.1489, 0.5345, 0.2529], ["O", "4e", 0.4395, 0.1208, 0.2017]], "relaxed_in": "r²SCAN", "starting_structure": "a calculated one from the Materials Project"}, "ground_state": {"method": "r²SCAN", "program": "dft", "energy_above_hull_meV_per_atom": 0, "magnetic_order": "none"}, "notes_on_the_results": {"notes": ["ε∞ is 3.27 and ε₀ is 8.86, and 1/ε∞ − 1/ε₀, as a mean over directions, is 0.192. The longitudinal polar modes that screen most lie between 37 and 73 meV.", "Electrons, at Γ: the conductivity mass is 0.34, and α uses ⟨√m⟩² = 0.33. Summed over the polar modes, α is 1.77, and with a mean phonon of 54 meV the length √(ħ/2mω) is 14.6 Å. The polaron is bound by 98.8 meV, and its mass is 0.47.", "Holes, at Γ: the conductivity mass is 2.7, and α uses ⟨√m⟩² = 2.5, over 2 bands. Summed over the polar modes, α is 4.86, and with a mean phonon of 55 meV the length √(ħ/2mω) is 5.3 Å. The polaron is bound by 285 meV, and its mass is 12. With the band's anisotropy, the coupling adds to the polaron's mass, to first order, as α = 5.64 would in a round band. The bands' mixing, which is left out, would make the polaron heavier. By direction and band, the masses run from about 0.49 to 5.8 or more, so one mass stands for them only roughly. The polaron's mass counts as no value, since at so strong a coupling it rises steeply with any error in α, and the carrier may trap itself.", "Each band within 0.12 eV of an edge is calculated out to 0.4 Å⁻¹ from it, and interpolated smoothly between the calculated directions. The conductivity mass is from the carriers' mean squared speed in those bands, by Boltzmann's weights. Their kT is set to two fifths of the phonons' energy, so that a parabolic band's current would be carried at that energy.", "For the coupling and the range of masses, a band is taken as a parabola in each direction, which understates α and the polaron's mass where it flattens further out. Where it doesn't reach the phonons' energy, the parabola is fitted where it comes nearest to that, and is rough. In the coupling, a split-off band counts by its Boltzmann factor at 300 K, or is left out if it's over 0.04 eV away and flat in some direction. A polaron's mass is the conductivity mass times the factor that Feynman's whole solution gives for the ellipsoid that best fits its band.", "The remaining notes are on the crystal's structure and ground state.", "Learned potentials relaxed some other structures of this formula and put them higher, and DFT didn't calculate them, so one may still be lower."]}, "run_times": {"this_property": ["r²SCAN DFPT Γ-point phonons, permittivity and Born charges with their ground state (20 atoms, 60 k-points, further k-points of its own for the field's response): 66 s on 16 vCPUs (Intel Xeon).", "r²SCAN single point with band energies (20 atoms, 36 k-points, bands at 105 k-points): 11 s on 16 vCPUs (AMD EPYC).", "Together these used 21 vCPU-minutes."]}}